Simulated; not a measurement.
{"title": "H₂O replacing F on (*Si)₂(*SiF)SiF, on Si(100)-(2×1), with one F on each dimer atom", "sort": "exchange of an end group", "process": "chemical etching, by neutral molecules or atoms in a vacuum, with no ions, light or solvent", "equation": "(*Si)₂(*SiF)SiF + H₂O(g) → (*Si)₂(*SiF)Si(OH) + HF(g)", "notation": "A star marks an atom that is bound to the rest of the solid, a dot a dangling bond, and (g) one molecule or atom in the gas.", "surface": "Si(100)-(2×1), with one F on each dimer atom.", "molecules": ["H₂O, water"], "series": [{"series": "A molecule breaks one of a surface atom's bonds (the proton's relay: none; the surface: Si(100)-(2×1), with one F on each dimer atom; the site: 1; the bond: to F; the atom's end groups: F; the atom's bonds to the solid: 3)", "what_changes": "the etchant", "here": "H₂O"}, {"series": "A molecule breaks one of a surface atom's bonds (the etchant: H₂O; the surface: Si(100)-(2×1), with one F on each dimer atom; the site: 1; the bond: to F; the atom's end groups: F; the atom's bonds to the solid: 3)", "what_changes": "the proton's relay", "here": "none"}, {"series": "A molecule breaks one of a surface atom's bonds (the etchant: H₂O; the proton's relay: none; the atom's end groups: F; the atom's bonds to the solid: 3; the kind of bond: an end group's)", "what_changes": "the surface and its site", "here": "Si(100)-(2×1), with one F on each dimer atom; site 1; (*Si)₂(*SiF)SiF; bond to F"}, {"series": "A molecule breaks one of a surface atom's bonds (the etchant: H₂O; the proton's relay: none; the surface: Si(100)-(2×1), with one X on each dimer atom; the site: 1; the bond: to X; the atom's end groups: X; the atom's bonds to the solid: 3)", "what_changes": "the halogen X", "here": "F"}], "method": {"slab": "The slab was cut from the bulk crystal, with 7 atomic layers and an H-capped back. The lowest 2 layers and their H are held. For this record DFT relaxed all but the 32 held atoms of the slab's 80 (Si₅₆H₁₆F₈), in a periodic cell of 10.87 by 10.87 Å at 90° (1.18 nm²) that is 25 Å high. The cell's sides and the held atoms' places were set beforehand, with our DFT code, another plane-wave PAW code.", "dft": "Plane-wave PAW DFT in VASP 6.6.1, with a cutoff of 500 eV, a 2×2 mesh of k-points shifted from Γ by 0.5 and 0.5 of a step, Gaussian smearing of 0.01 eV and a dipole correction. Each gas is one molecule in a box, at the same cutoff. The PAW datasets are VASP's F_GW_new, H_GW, O_GW_new and Si, whose projectors are applied in real space on slabs. Structures were converged on r²SCAN+rVV10's own forces, to 0.03 eV/Å unless a doubt says otherwise, by our optimiser, in which a learned potential only chooses the next point. Each energy is then a single point from a fresh start, with its total moment held at a whole number. Where a closed shell on a slab had orbitals that polarise easily, or a narrow gap, a start with opposed moments was tried too, and a triplet if that won, if the gap was narrow or, in r²SCAN+rVV10, if one atom had filled and empty levels close together. A molecule with a small gap was tried at other total moments. Other methods began from r²SCAN+rVV10's moments, and on a slab kept an open shell's total. The lowest state is given, and that search can miss a lower one. The values in HSE06-D3(BJ), rev-vdW-DF2 and RPBE are such single points on r²SCAN+rVV10's structures, and not those methods' own minima or saddles. RPBE has no dispersion term, so can put a state that dispersion binds, as it does a large adsorbed molecule, far too high. Short launches in RPBE start each run, seed its spins, and print the charges of r²SCAN+rVV10's orbitals, which they then hold still. Their energies and forces, of which VASP can warn, aren't used. HSE06's exact exchange is on VASP's coarser grid (PRECFOCK = Fast), which by an estimate puts about 1% of such cases off by 0.02 to 0.05 eV, or over 10% of a small value.", "search": "Paths were searched with the potential PET-MAD (PET-MAD-S 1.6, learned from r²SCAN without spin), with D3(BJ) added. From 1 choice of reacting atoms it relaxed 100 poses with the bonds half made, tried to climb from 6 of them to saddles, and drove the bonds from 10 other starts, and found 16 paths, repeats included. 3 of the lowest paths were then tried in DFT. The record gives one that runs downhill from the gas if there is one, and otherwise the lowest, preferring those without side reactions. Each saddle has a negative curvature in DFT, and was followed down on both sides. A lower path, or another reaction altogether, may exist. Any barrier between the gas and the path's start wasn't searched for in DFT. Beside those counts, a second search from 26 new starts, with another learned potential, offered DFT one further path. The path that is given came from it. The lowest product was also sought by a second search, from new starts.", "clusters": "A value “on a cluster” is the slab's in HSE06-D3(BJ), plus the named method's less HSE06-D3(BJ)'s on H11FOSi4, which is cut from each structure around the reacting atoms, with H on its 9 cut bonds. A gas is its own cluster. Those runs are PySCF's, all-electron and scalar-relativistic (X2C), with density fitting and no counterpoise correction. The functionals are in x2c-TZVPPall with added diffuse functions, and the VV10 and rVV10 terms are evaluated on densities that were converged without them. CCSD(T) is on restricted Hartree–Fock orbitals in x2c-TZVPPall, with a frozen core, and without the empty natural orbitals that MP2 and HSE06 hardly fill. MP2 adds those orbitals and the step to x2c-QZVPPall with diffuse functions, without extrapolating. Whatever the cluster leaves out, such as most of a molecule's binding by dispersion, stays the hybrid's. As a test of the cut, the change from r²SCAN+rVV10 to HSE06-D3(BJ) in the barrier differs by 0.01 eV between cluster and slab, or 1% of that value. In six steps of deposition, ωB97M-V's values on a cluster lay a mean 0.07 eV (6%) from its values on the whole slab in our DFT code, mostly binding more, and 0.19 eV (25%) for one adsorption.", "zero_point_terms": "They are harmonic, from the vibrations of 8 atoms at and around the reacting bonds, with all the others held. DFT's are from central differences of 0.03 Å, which soften the turning of an X–H, so that a free H₂'s or HF's reads up to about 200i cm⁻¹. "}, "known_errors": ["Where 17 saddles from the same search were set against experiments, mostly for small molecules on silicon and metals, r²SCAN+rVV10's energy from the gas was off by 0.38 eV on average (70% of their mean size), and too low in 16. Against seven measured activation energies of eliminations from silanes, halodisilanes and germanes in the gas, r²SCAN+rVV10 with zero-point terms was off by 0.18 eV on average (8%), and missed our mark on the changes between like reactions (0.28 eV off, or about 100% of their mean size). On those molecules ωB97M-V (7%) and CCSD(T) (5%) met our marks. The highest step of one atom's removal didn't predict the measured activation energies of eight whole etches of Si and SiO₂, and missed our mark. Three of those, all by halogens or their atoms, had a stage for which no path to a stable product was found, and the other five were off by 0.8 eV on average (about 80%). These checks, and any counts of repeated searches, are from calculations in our DFT code, another code. The quickest 26 of 28 steps that were searched afresh in both codes had the same sort of outcome, though in one a search found only a part of the path. Their r²SCAN+rVV10 barriers and other energies differed by a mean 0.018 eV (under 2%), and by at most 0.05 eV but for two reaction energies (0.13 and 0.28 eV), whose searches probably found different products. The other 2 weren't compared.", "In a random 44 steps with a whole barrier, a harder search from another seed moved that by a mean 0.04 eV (3%), and lowered no highest saddle by over 0.05 eV, but in two it found only a barrier 0.3 or 0.5 eV (5 or 48%) higher. Of eight with a partial or stray path, it lowered one by 1.05 eV (75% of those barriers' mean). Of 11 with no barrier, it gave a saddle in one. ", "Energies are electronic ones, extrapolated to no smearing, with no zero-point, thermal or entropy terms and no spin–orbit coupling. They hold for this slab and coverage, and the slab's size wasn't varied for this case."], "reacting_bonds": {"mechanism_searched": "The reacting Si atom gains OH, and the F atom from which it parts gains H.", "site_and_mechanism": "directly", "bonds_to_form": ["Si49–O81", "F73–H82"], "bonds_to_break": ["O81–H82", "Si49–F73"]}, "outcome": "One saddle was found on the path.", "values": [{"quantity": "barrier", "definition": "The energy of the saddle less that of the adsorbed complex. The path itself starts 0.08 eV above the latter, and no barrier between those two was calculated.", "eV": {"r²SCAN+rVV10": 1.14, "CCSD(T) on a cluster": 1.33, "HSE06-D3(BJ)": 1.17, "rev-vdW-DF2": 1.03, "RPBE": 1.12, "ωB97M-V on a cluster": 1.2}, "agreement": "The slab's 3 methods with dispersion span 0.14 eV, or 12% of r²SCAN+rVV10's value.", "zero_point_term_to_add_eV": {"r²SCAN+rVV10": -0.06}}, {"quantity": "saddle's energy from the gas", "definition": "The energy of the saddle less that of the reactants apart. It's negative where the saddle lies below the gas's level.", "eV": {"r²SCAN+rVV10": 0.54, "CCSD(T) on a cluster": 0.81, "HSE06-D3(BJ)": 0.65, "rev-vdW-DF2": 0.49, "RPBE": 1.06, "ωB97M-V on a cluster": 0.65}, "agreement": "The slab's 3 methods with dispersion agree on the sign, and span 0.16 eV, or 30% of r²SCAN+rVV10's value. RPBE, without dispersion, has the same sign as r²SCAN+rVV10.", "zero_point_term_to_add_eV": {"r²SCAN+rVV10": 0.02}}, {"quantity": "reverse barrier", "definition": "The energy of the saddle less that of the path's end.", "eV": {"r²SCAN+rVV10": 0.82, "CCSD(T) on a cluster": 0.97, "HSE06-D3(BJ)": 0.86, "rev-vdW-DF2": 0.72, "RPBE": 0.82, "ωB97M-V on a cluster": 0.85}, "agreement": "The slab's 3 methods with dispersion span 0.14 eV, or 17% of r²SCAN+rVV10's value.", "zero_point_term_to_add_eV": {"r²SCAN+rVV10": -0.04}}, {"quantity": "adsorption energy", "definition": "The energy of the adsorbed complex less that of the reactants apart. It's negative where the gas binds, before it reacts. Only places near the reacting sites were searched.", "eV": {"r²SCAN+rVV10": -0.61, "CCSD(T) on a cluster": -0.53, "HSE06-D3(BJ)": -0.53, "rev-vdW-DF2": -0.55, "RPBE": -0.07, "ωB97M-V on a cluster": -0.55}, "agreement": "The slab's 3 methods with dispersion agree on the sign, and span 0.08 eV, or 13% of r²SCAN+rVV10's value. RPBE, without dispersion, has the same sign as r²SCAN+rVV10.", "zero_point_term_to_add_eV": {"r²SCAN+rVV10": 0.07}}, {"quantity": "reaction energy", "definition": "The energy of the products apart less that of the reactants apart. It's negative where the step releases energy. The surface after was relaxed from this path's end, and may not be in its lowest form.", "eV": {"r²SCAN+rVV10": 0.29, "CCSD(T) on a cluster": 0.27, "HSE06-D3(BJ)": 0.24, "rev-vdW-DF2": 0.26, "RPBE": 0.34, "ωB97M-V on a cluster": 0.28}, "agreement": "The slab's 3 methods with dispersion agree on the sign, and span 0.05 eV, or 17% of r²SCAN+rVV10's value. RPBE, without dispersion, has the same sign as r²SCAN+rVV10.", "zero_point_term_to_add_eV": {"r²SCAN+rVV10": -0.03}}, {"quantity": "reaction energy before anything leaves", "definition": "The energy of the path's end less that of the reactants apart.", "eV": {"r²SCAN+rVV10": -0.28, "CCSD(T) on a cluster": -0.17, "HSE06-D3(BJ)": -0.22, "rev-vdW-DF2": -0.24, "RPBE": 0.24, "ωB97M-V on a cluster": -0.19}, "agreement": "The slab's 3 methods with dispersion agree on the sign, and span 0.06 eV, or 21% of r²SCAN+rVV10's value. RPBE, without dispersion, has the opposite sign to r²SCAN+rVV10.", "zero_point_term_to_add_eV": {"r²SCAN+rVV10": 0.06}}, {"quantity": "desorption energy of what leaves", "definition": "The energy of the products apart less that of the path's end. It includes the surface's relaxation afterwards, and no barrier to it was searched for.", "eV": {"r²SCAN+rVV10": 0.57, "CCSD(T) on a cluster": 0.43, "HSE06-D3(BJ)": 0.46, "rev-vdW-DF2": 0.5, "RPBE": 0.1, "ωB97M-V on a cluster": 0.47}, "agreement": "The slab's 3 methods with dispersion agree on the sign, and span 0.11 eV, or 19% of r²SCAN+rVV10's value. RPBE, without dispersion, has the same sign as r²SCAN+rVV10.", "zero_point_term_to_add_eV": {"r²SCAN+rVV10": -0.08}}], "rate_constants": {"about": "log₁₀ of rates in s⁻¹ over one saddle at one site, by harmonic transition-state theory. Each takes its method's energies, and r²SCAN+rVV10's quantum vibrations of the atoms that the zero-point terms cover, with those under 50 cm⁻¹ raised to that. The spread is that of the methods with dispersion. It isn't the whole error, since tunnelling, other paths, anharmonic motion and the other atoms' entropy are left out. None is given where a barrier is too low for the theory, or from a molecule that the method binds by under 3kT. They haven't been checked against measurements, and aren't rates of growth or etching.", "tables": [{"of": "From the gas over the saddle. It's for a free site and an ideal gas at 1 Torr, and holds while adsorbed molecules mostly desorb again. None is given where they would mostly fill the site.", "rates": [{"celsius": 25, "log10_per_second": {"r²SCAN+rVV10": -6.8, "CCSD(T) on a cluster": -11.3, "HSE06-D3(BJ)": -8.6, "rev-vdW-DF2": -5.9, "RPBE": -15.5, "ωB97M-V on a cluster": -8.7}, "spread_in_decades": 5.4}, {"celsius": 250, "log10_per_second": {"r²SCAN+rVV10": -2.9, "CCSD(T) on a cluster": -5.5, "HSE06-D3(BJ)": -3.9, "rev-vdW-DF2": -2.4, "RPBE": -7.9, "ωB97M-V on a cluster": -4.0}, "spread_in_decades": 3.1}, {"celsius": 600, "log10_per_second": {"r²SCAN+rVV10": -0.7, "CCSD(T) on a cluster": -2.3, "HSE06-D3(BJ)": -1.3, "rev-vdW-DF2": -0.4, "RPBE": -3.7, "ωB97M-V on a cluster": -1.4}, "spread_in_decades": 1.9}]}, {"of": "From the adsorbed complex over the saddle. The molecule can desorb instead, so this doesn't rank gases by how readily they react.", "rates": [{"celsius": 25, "log10_per_second": {"r²SCAN+rVV10": -6.0, "CCSD(T) on a cluster": -9.2, "HSE06-D3(BJ)": -6.5, "rev-vdW-DF2": -4.2, "RPBE": null, "ωB97M-V on a cluster": -7.0}, "spread_in_decades": 5.0}, {"celsius": 250, "log10_per_second": {"r²SCAN+rVV10": 1.7, "CCSD(T) on a cluster": -0.1, "HSE06-D3(BJ)": 1.5, "rev-vdW-DF2": 2.8, "RPBE": null, "ωB97M-V on a cluster": 1.2}, "spread_in_decades": 2.9}, {"celsius": 600, "log10_per_second": {"r²SCAN+rVV10": 5.8, "CCSD(T) on a cluster": 4.8, "HSE06-D3(BJ)": 5.7, "rev-vdW-DF2": 6.5, "RPBE": null, "ωB97M-V on a cluster": 5.5}, "spread_in_decades": 1.7}]}, {"of": "Backwards from the path's end over the saddle. The molecule can desorb instead, so this doesn't rank gases by how readily they react.", "rates": [{"celsius": 25, "log10_per_second": {"r²SCAN+rVV10": -0.8, "CCSD(T) on a cluster": -3.5, "HSE06-D3(BJ)": -1.6, "rev-vdW-DF2": 0.7, "RPBE": null, "ωB97M-V on a cluster": -1.3}, "spread_in_decades": 4.2}, {"celsius": 250, "log10_per_second": {"r²SCAN+rVV10": 4.8, "CCSD(T) on a cluster": 3.3, "HSE06-D3(BJ)": 4.3, "rev-vdW-DF2": 5.7, "RPBE": null, "ωB97M-V on a cluster": 4.5}, "spread_in_decades": 2.4}, {"celsius": 600, "log10_per_second": {"r²SCAN+rVV10": 7.8, "CCSD(T) on a cluster": 6.9, "HSE06-D3(BJ)": 7.5, "rev-vdW-DF2": 8.3, "RPBE": null, "ωB97M-V on a cluster": 7.6}, "spread_in_decades": 1.4}]}]}, "notes": ["A separate search over sites and conformers found no product of this equation alone that lies more than 0.05 eV below this path's."], "states": {"about": "All of these are r²SCAN+rVV10's, unless a key names another method. An atom's number is its place in the cell, and a bonded neighbour is any atom within about 1.3 times the sum of the covalent radii, which at a saddle can be a mere contact. Energies count from the surface before the step, with any arriving gas far away. An imaginary wavenumber is from DFT's curvature along a direction that the optimiser's model gave, so its size is roughly a lower limit. Stiff vibrations are the harmonic ones above 1300 cm⁻¹, of the atoms around the reacting bonds alone. A slab's gap and edges are those of the whole thin slab at its k-points, surface states and underside included, so they aren't the material's own. Those points omit Γ, so they can overstate even the slab's gap, and serve only to compare states. Where a molecule has no bound empty level, its LUMO is a state of its box. The dipole is the whole cell's, and is positive where its positive end is on top. Bader's charges are left out where their basins were doubtful, and on a slab with covalent bonds between like atoms, where their signs can mislead. Hirshfeld's are on another scale, and are usually several times smaller. ", "in_order": [{"state": "the surface before the step", "is": "a minimum", "lengths_Å": {"Si49–F73": 1.6}, "bonded_neighbours_Å": {"Si49": "F73 1.60, Si41 2.35, Si48 2.35, Si52 2.42", "F73": "Si49 1.60"}, "hirshfeld_charges_e": {"Si49": 0.19, "F73": -0.18}, "gap_eV": {"r²SCAN+rVV10": 1.43, "HSE06-D3(BJ)": 1.88}, "band_edges_from_the_vacuum_eV": {"r²SCAN+rVV10": {"highest_filled": -6.77, "lowest_empty": -5.34}, "HSE06-D3(BJ)": {"highest_filled": -7.12, "lowest_empty": -5.24}}, "dipole_e_Å": -1.02}, {"state": "the arriving gas", "is": "a molecule of H₂O", "lengths_Å": {"O81–H82": 0.96}, "stiff_vibrations_per_cm": [1629, 3778, 3882], "bonded_neighbours_Å": {"O81": "H82 0.96, H83 0.96", "H82": "O81 0.96"}, "hirshfeld_charges_e": {"O81": -0.31, "H82": 0.15}, "homo_lumo_gap_eV": {"r²SCAN+rVV10": 7.19, "HSE06-D3(BJ)": 7.95}}, {"state": "the adsorbed complex", "is": "a minimum off the path, the lowest that was found with the gas whole, which may lie at another site", "energy_eV": -0.61, "lengths_Å": {"O81–H82": 0.97, "H83–F75": 2.1, "H82–F73": 2.11}, "stiff_vibrations_per_cm": [1622, 3710, 3799], "bonded_neighbours_Å": {"F73": "Si49 1.62", "F75": "Si51 1.62", "O81": "H82 0.97, H83 0.97", "H82": "O81 0.97", "H83": "O81 0.97"}, "hirshfeld_charges_e": {"F73": -0.17, "F75": -0.17, "O81": -0.26, "H82": 0.14, "H83": 0.14}, "gap_eV": {"r²SCAN+rVV10": 1.43, "HSE06-D3(BJ)": 1.88}, "dipole_e_Å": -0.74}, {"state": "the path's start", "is": "a minimum", "energy_eV": -0.53, "lengths_Å": {"Si49–O81": 3.02, "F73–H82": 2.84, "O81–H82": 0.96, "Si49–F73": 1.61}}, {"state": "the saddle", "is": "a saddle", "energy_eV": 0.54, "lengths_Å": {"Si49–O81": 1.82, "F73–H82": 1.34, "O81–H82": 1.08, "Si49–F73": 2.09}, "angles_deg": {"H82–O81–Si49": 88, "F73–Si49–O81": 68, "O81–H82–F73": 132, "Si49–F73–H82": 71}, "imaginary_wavenumber_per_cm": 480, "stiff_vibrations_per_cm": [2277, 3743], "bonded_neighbours_Å": {"Si49": "O81 1.82, F73 2.09, Si41 2.33, Si48 2.33, Si52 2.46", "F73": "Si49 2.09", "O81": "H83 0.97, H82 1.08, Si49 1.82", "H82": "O81 1.08"}, "hirshfeld_charges_e": {"Si49": 0.17, "F73": -0.23, "O81": -0.15, "H82": 0.14}, "gap_eV": {"r²SCAN+rVV10": 1.42, "HSE06-D3(BJ)": 1.88}, "dipole_e_Å": -0.52}, {"state": "the path's end", "is": "a minimum", "energy_eV": -0.28, "lengths_Å": {"Si49–O81": 1.68, "F73–H82": 0.95, "O81–H82": 1.66, "Si49–F73": 3.34}, "stiff_vibrations_per_cm": [3392, 3787], "bonded_neighbours_Å": {"Si49": "O81 1.68, Si41 2.35, Si48 2.35, Si52 2.42", "F73": "H82 0.95", "O81": "H83 0.96, Si49 1.68", "H82": "F73 0.95"}, "hirshfeld_charges_e": {"Si49": 0.17, "F73": -0.18, "O81": -0.24, "H82": 0.14}, "gap_eV": {"r²SCAN+rVV10": 1.43, "HSE06-D3(BJ)": 1.88}, "dipole_e_Å": -0.69}, {"state": "the surface after the step", "is": "a minimum", "lengths_Å": {"Si49–O81": 1.64}, "stiff_vibrations_per_cm": [3805], "bonded_neighbours_Å": {"Si49": "O81 1.64, Si41 2.35, Si48 2.36, Si52 2.43", "O81": "H83 0.96, Si49 1.64"}, "hirshfeld_charges_e": {"Si49": 0.18, "O81": -0.28}, "gap_eV": {"r²SCAN+rVV10": 1.43, "HSE06-D3(BJ)": 1.88}, "band_edges_from_the_vacuum_eV": {"r²SCAN+rVV10": {"highest_filled": -6.41, "lowest_empty": -4.98}, "HSE06-D3(BJ)": {"highest_filled": -6.76, "lowest_empty": -4.88}}, "dipole_e_Å": -0.78}, {"state": "the leaving gas", "is": "a molecule of HF", "lengths_Å": {"F73–H82": 0.92}, "stiff_vibrations_per_cm": [4051], "bonded_neighbours_Å": {"F73": "H82 0.92", "H82": "F73 0.92"}, "hirshfeld_charges_e": {"F73": -0.22, "H82": 0.22}, "homo_lumo_gap_eV": {"r²SCAN+rVV10": 9.72, "HSE06-D3(BJ)": 10.73}}]}, "structures": {"about": "Positions in Å of the reacting groups and the atoms that hold them, with the vacuum along +z. The minima and saddles are r²SCAN+rVV10's. The slab is periodic in its plane, so two bonded atoms may be printed a cell apart.", "the path's start": "Si41 4.14 6.73 13.75; Si48 1.42 4.02 13.71; Si49 3.20 4.93 14.95; Si52 4.91 3.21 14.94; F73 2.65 5.32 16.41; O81 5.43 5.45 16.91; H82 5.14 6.16 17.49; H83 5.73 4.73 17.49", "the saddle": "Si41 4.16 6.76 13.69; Si48 1.40 4.00 13.67; Si49 3.11 5.04 14.87; Si52 4.84 3.30 14.90; F73 1.65 6.43 15.43; O81 3.02 5.23 16.68; H82 2.18 5.88 16.53; H83 2.91 4.45 17.24", "the path's end": "Si41 4.14 6.74 13.71; Si48 1.41 4.02 13.70; Si49 3.21 4.95 14.91; Si52 4.92 3.23 14.92; F73 2.63 8.06 15.98; O81 2.84 5.54 16.43; H82 2.65 7.19 16.36; H83 2.43 4.96 17.09"}, "run_times": ["search for the step's paths with the learned potential PET-MAD and D3(BJ) (83 atoms): 663 s on 16 vCPUs (AMD EPYC).", "starts for a second search with the learned potential PET-MAD and D3(BJ) (83 atoms): 266 s on 8 vCPUs (AMD EPYC).", "searches for saddles and their ends with a learned potential, and not DFT (83 atoms): 30 s on one shared H100.", "single points on a second search's paths with the learned potential PET-MAD and D3(BJ) (83 atoms): 30 s on 4 vCPUs (AMD EPYC).", "search for the lowest product with the learned potential PET-MAD and D3(BJ) (83 atoms): 202 s on 16 vCPUs (AMD EPYC).", "first guesses at the step's saddles with the learned potential PET-MAD and D3(BJ) (83 atoms): 262 s on 16 vCPUs (AMD EPYC).", "relaxations with a learned potential, and not DFT (81 atoms): 29 s on one shared H100.", "checks of the proposed structures with the learned potential PET-MAD and D3(BJ) (83 atoms): 36 s on 8 vCPUs (AMD EPYC).", "single points of a molecule or a capped cluster in HSE06-D3(BJ), ωB97M-V, r²SCAN+rVV10, in a triple-zeta basis, in PySCF, 7 runs (2 to 17 atoms): 12 to 134 s each on 8 vCPUs (AMD EPYC).", "CCSD(T) of a molecule or a capped cluster in a triple-zeta basis, with MP2 in a quadruple-zeta one, in PySCF, 7 runs (2 to 17 atoms): 6 to 333 s each on 8 vCPUs (AMD EPYC)."]}